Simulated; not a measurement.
{"formula": "Hf3CuAu2Zn3", "space_group": "P-62m", "property": "Bader charges", "method": {"name": "r²SCAN, with Bader's analysis of the density", "program": "our DFT code", "known_error": "In our tests on over 100 crystals, our DFT code's and VASP's mean charges of an element differed by 0.01 e in the median, and by about 0.3 e at most, in perchlorates, where our DFT code's match a calculation with all the electrons."}, "notes": ["A Bader charge is not an oxidation state: in a salt it's usually smaller, and in an alloy it also counts how the atoms share the space.", "Our own script averages the atoms' charges, and gives any maximum of the density on a bond between two like atoms of a non-metal or metalloid to those atoms.", "Electrons between the atoms, as in an electride, count as an atom's unless the density has a maximum there.", "The values leave out spin–orbit coupling."], "structure": {"cell": {"a": 7.158, "c": 3.463}, "sites": [["Hf", "3f", 0.3893, 0, 0], ["Cu", "1a", 0, 0, 0], ["Au", "2d", "1/3", "2/3", 0.5], ["Zn", "3g", 0.7473, 0, 0.5]], "relaxed_in": "r²SCAN", "starting_structure": "a calculated one from the Open Quantum Materials Database"}, "values": {"mean_charges_e": {"Hf": 1.74, "Cu": -0.85, "Au": -1.93, "Zn": -0.17}, "mean_basin_volumes_Å3": {"Hf": 14.1, "Cu": 15.9, "Au": 24.7, "Zn": 15.3}}, "ground_state": {"method": "r²SCAN", "program": "our DFT code", "energy_above_hull_meV_per_atom": 7, "magnetic_order": "none"}, "run_times": {"this_property": ["Our DFT code, r²SCAN single point with Bader charges (9 atoms, 686 k-points): 56 s on 4 vCPUs (AMD EPYC)."]}}